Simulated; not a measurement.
{"formula": "C14H14Br2N6O", "space_group": "P-1", "property": "refractive index and optical absorption", "method": {"name": "r²SCAN+rVV10 by independent particles, moved to HSE06's gap, without excitons, local fields, phonons or spin–orbit coupling", "program": "dft", "known_error": "In our tests on three crystals of molecules or rare-gas atoms the refractive index was 6 to 9% too high, partly because their relaxed cells are denser than the measured ones."}, "notes": ["Local fields, which are strong in a molecule or a molecular ion, would lower the index most along its bonds, and can halve the birefringence, though they hardly changed a carbonate's.", "The onsets rest on HSE06's gap, which is too narrow in such crystals, and leave out excitons, which lower a real edge and so take back much of that error, or reverse it. In our two tests, that gap lay 0.3 and 0.4 eV above the measured edge of absorption.", "Coordinates of k are in the reciprocal axes of the conventional cell.", "The remaining notes are on the crystal's structure and ground state.", "In a crystal of molecules, the gap in r²SCAN+rVV10 was typically 35 to 45% narrower than by G₀W₀ in our tests."], "structure": {"cell": {"a": 6.962, "b": 7.538, "c": 16.258, "alpha": 99.14, "beta": 96.64, "gamma": 107.57}, "sites": [["C", "2i", 0.0109, 0.3708, 0.3327], ["C", "2i", 0.0124, 0.765, 0.6179], ["C", "2i", 0.0263, 0.412, 0.8322], ["C", "2i", 0.09, 0.6925, 0.7509], ["C", "2i", 0.1149, 0.6118, 0.8232], ["C", "2i", 0.1312, 0.9559, 0.6508], ["C", "2i", 0.2273, 0.2076, 0.0454], ["C", "2i", 0.205, 0.8876, 0.7782], ["C", "2i", 0.3207, 0.1071, 0.2385], ["C", "2i", 0.3408, 0.3283, 0.1283], ["C", "2i", 0.3711, 0.2749, 0.2075], ["C", "2i", 0.391, 0.1268, 0.3235], ["C", "2i", 0.4876, 0.4463, 0.2648], ["C", "2i", 0.4926, 0.6954, 0.625], ["H", "2i", 0.0706, 0.3155, 0.7864], ["H", "2i", 0.0631, 0.1842, 0.0406], ["H", "2i", 0.1021, 0.518, 0.3582], ["H", "2i", 0.1405, 0.6322, 0.179], ["H", "2i", 0.0776, 0.3968, 0.8958], ["H", "2i", 0.1478, 0.059, 0.6103], ["H", "2i", 0.2353, 0.9703, 0.198], ["H", "2i", 0.2496, 0.0691, 0.0376], ["H", "2i", 0.2807, 0.2753, -0.006], ["H", "2i", 0.3234, 0.7649, -0.0017], ["H", "2i", 0.4085, 0.0289, 0.8964], ["H", "2i", 0.3956, 0.2719, 0.7607], ["H", "2i", 0.3846, 0.684, 0.078], ["H", "2i", 0.4383, 0.6864, 0.5586], ["O", "2i", 0.3694, 0.7985, 0.06], ["N", "2i", 0.2277, 0.0193, 0.7306], ["N", "2i", 0.2344, 0.7466, 0.8869], ["N", "2i", 0.2866, 0.9144, 0.8606], ["N", "2i", 0.4317, 0.5138, 0.1375], ["N", "2i", 0.443, 0.5347, 0.6532], ["N", "2i", 0.4819, 0.4142, 0.7799], ["Br", "2i", 0.125, 0.3046, 0.4957], ["Br", "2i", 0.3347, 0.9131, 0.3757]], "relaxed_in": "r²SCAN+rVV10", "starting_structure": "a measured one from the Crystallography Open Database"}, "values": {"refractive_index_at_long_wavelengths": 1.81, "electronic_permittivity": 3.26, "refractive_index_at_589_nm": 1.86, "refractive_index_at_589_nm_by_polarisation": {"at 17° from a": 1.54, "at 43° from b": 1.93, "at 25° from c": 2.08}, "birefringence_at_long_wavelengths": 0.474, "birefringence_at_589_nm": 0.544, "abbe_number": 18, "onset_of_direct_absorption_at_1_per_μm_eV": 3.83, "onset_above_band_gap_eV": 0.03, "onset_of_direct_absorption_at_10_per_μm_eV": 3.9, "direct_absorption_at_589_nm_per_μm": 0, "efficiency_of_an_ideal_solar_cell_0.5_μm_thick_by_direct_absorption_percent": 0.2}, "ground_state": {"method": "r²SCAN+rVV10", "program": "dft", "energy_above_hull_meV_per_atom": 280, "magnetic_order": "none"}, "notes_on_the_results": {"notes": ["Every transition is moved up by 0.79 eV, which makes the least direct gap 3.80 eV, as in HSE06. That is also its band gap, to within 0.02 eV.", "The transition across r²SCAN+rVV10's least direct gap, at the zone-boundary point k = (0, 0.5, 0), is forbidden or nearly so: its Kane energy 2|p|²/m is under 0.01 eV. The first transition at that point whose mean Kane energy is 1 eV or more lies 0.72 eV higher. But absorption is strong just above that gap, so the transition across the least direct gap doesn't describe the edge.", "Some polarisation reaches 1 per μm at 3.80 eV, and at 4.08 eV all of them do, a spread of 0.28 eV. The first polarisation lies at 33° from c and the last at 12° from a, 71° apart.", "Up to 11 eV, the mean ε₂, smoothed by 0.1 eV, has 7 peaks, of which the lowest in energy and the most prominent are 1.8 at 4.2 eV, 3.9 at 4.8 eV, 4.3 at 5.7 eV and 2.6 at 6.4 eV."]}, "run_times": {"this_property": ["HSE06 single point with band energies (74 atoms, 9 k-points, bands at 8 k-points): 53 s on 32 vCPUs (Intel Xeon).", "r²SCAN+rVV10 single point with independent-particle optics (74 atoms, 24 k-points, 306 bands, k·p interpolation between the k-points): 53 s on 16 vCPUs (AMD EPYC).", "r²SCAN+rVV10 single point with independent-particle optics (74 atoms, 24 k-points, 1 k-point for the optics, 106 empty bands): 54 s on 16 vCPUs (Intel Xeon).", "Together these used 57 vCPU-minutes."]}}